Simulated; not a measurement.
{"formula": "TiCrRhGa", "space_group": "F-43m", "property": "plasma frequency and Fermi velocity", "method": {"name": "r²SCAN", "program": "The DFT code and BoltzTraP2 26.3.1", "known_error": "In our tests on 28 metals, its plasma frequencies missed the measured ones by 13% in the median and were mostly too high, most of all in the magnets Fe and FeSn, at 1.7 and 2.6 times the measured."}, "notes": ["BoltzTraP2 interpolated the bands from 286 irreducible k-points. The sums over the Fermi surface are at 300 K, without spin–orbit coupling. The plasma frequency is Drude's, unscreened. All electrons are taken to have one mean free path λ, which isn't calculated. Correlations that make electrons heavier are left out.", "These are the figures of the magnetic order that is given, and can change much with that order.", "The remaining notes are on the crystal's structure and ground state.", "r²SCAN puts the magnetic metals Cr, Fe and Co too low in energy beside many of their compounds, so one that has been made can seem unstable, most of all where that element is among its competing phases.", "r²SCAN can give a metal moments that are too large, or that the real one lacks, and can choose the wrong order."], "values": {"plasma_frequency_eV": 2.86, "rms_fermi_velocity_1e5_m_per_s": 2.43, "resistivity_times_mean_free_path_1e-16_ohm_m2": 15.6, "spin_polarisation_of_current_percent": 63}, "structure": {"cell": {"a": 6.141}, "sites": [["Ti", "4a", 0, 0, 0], ["Cr", "4c", 0.25, 0.25, 0.25], ["Rh", "4d", 0.75, 0.75, 0.75], ["Ga", "4b", 0.5, 0.5, 0.5]], "relaxed_in": "r²SCAN", "starting_structure": "a calculated one from the Open Quantum Materials Database"}, "ground_state": {"method": "r²SCAN", "program": "dft", "energy_above_hull_meV_per_atom": 85, "magnetic_order": "ferromagnetic"}, "notes_on_the_results": {"notes": ["The mean plasma frequency is 2.58 eV for the majority spin and 1.23 eV for the minority spin, which add in squares. In these sums the two spins have 0.49 and 0.28 states per eV and atom, with root-mean-square velocities of 2.75 and 1.73 × 10⁵ m/s. With one relaxation time, the current's spin polarisation is 63%, in favour of the majority spin."]}, "run_times": {"this_property": ["r²SCAN single point with band energies, 3 runs (4 atoms, 16×16×16 k-mesh, spin-polarised): from 37 s (bands at 56 k-points) to 51 s (bands at 286 k-points) on 4 vCPUs (Intel Xeon), summing to 2.2 min.", "r²SCAN single point with band energies, 2 runs (4 atoms, 16×16×16 k-mesh, bands at 320 k-points, spin-polarised): 12 to 48 s each on 16 vCPUs.", "BoltzTraP2, band interpolation and Boltzmann transport, 3 runs (4 atoms, 7 bands): from 7 s (56 irreducible k-points) to 7 s (286 irreducible k-points) on 4 vCPUs (AMD EPYC), summing to 21 s.", "Together these used 26 vCPU-minutes."]}}